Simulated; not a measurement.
{"formula": "FeIn2O4", "space_group": "I4_1/amd", "property": "altermagnetism and spin splitting", "method": {"name": "r²SCAN+U (U = 2.5 eV on Fe)", "program": "dft", "known_error": "Its classing of a given order agreed with a second analysis for all 137 antiferromagnets in our tests, so it is as sure as the calculated order and structure."}, "notes": ["These values belong to the calculated collinear order, which may well not be the real one, and another order would have others.", "The remaining notes are on the crystal's structure and ground state.", "In our tests on oxides, the gap in r²SCAN with a U missed measured ones by 0.5 eV on average, and was about as often too wide as too narrow.", "r²SCAN+U can choose the wrong magnetic order, or give one to a crystal that really has none."], "caution": "The crystal's structure or ground state is in some doubt; see the notes after the results.", "values": {"is_altermagnet": false, "largest_spin_moment_within_a_sphere_μB": 3.41}, "structure": {"origin_choice": 2, "cell": {"a": 6.308, "c": 9.142}, "sites": [["Fe", "4a", 0, 0.75, 0.125], ["In", "8d", 0, 0, 0.5], ["O", "16h", 0, 0.0119, 0.261]], "relaxed_in": "r²SCAN+U (U = 2.5 eV on Fe)", "starting_structure": "a calculated one from the Open Quantum Materials Database"}, "ground_state": {"method": "r²SCAN+U", "program": "dft", "energy_above_hull_meV_per_atom": 36, "magnetic_order": "antiferromagnetic"}, "notes_on_the_results": {"notes": ["In the calculated order, spins are opposed in all of the Fe–Fe pairs at 3.89 Å. The real crystal's pattern can be another.", "It isn't an altermagnet, since an inversion takes one spin's atoms to the other's, which makes the two spins' bands the same at every k-point. None of the orders that were searched is one.", "The remaining notes are on the crystal's structure and ground state.", "The lowest calculated mixture of competing phases rests on the fitted energy of Fe, with which that metal's compounds are usually off by 0.1 eV for each of its atoms, and seldom by over 0.3. Alloys and other metal-rich compounds of Fe are left out in r²SCAN+U, and one of them might lower the mixture."]}}